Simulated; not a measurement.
{"formula": "LaZnGa2", "space_group": "Cmcm", "property": "electric field gradients and quadrupole couplings", "method": {"name": "r²SCAN", "program": "dft", "known_error": "In our tests on 74 crystals, 83 quadrupole couplings of various elements lay typically 10% from the measured ones, and within 25% four times in five, though small ones can be far off."}, "notes": ["The gradients are for atoms at rest. Vzz is the tensor's principal value of largest size. A coupling is the size of eQVzz/h, for the isotope's tabulated quadrupole moment Q (Stone, IAEA, INDC(NDS)-0833, 2021)."], "caution": "Some of these results are doubtful; see the notes after them.", "structure": {"cell": {"a": 4.515, "b": 10.806, "c": 6.862}, "sites": [["La", "4c", 0, 0.1096, 0.25], ["Zn", "4c", 0, 0.8141, 0.25], ["Ga", "8f", 0, 0.3891, 0.0608]], "relaxed_in": "r²SCAN", "starting_structure": "a calculated one from the Alexandria database"}, "values": {"sites": {"La": {"Vzz_1e21_V_per_m2": 4.77, "asymmetry": 0.4, "isotope": "139La", "quadrupole_coupling_size_MHz": 23.7, "highest_NQR_line_MHz": 5.0}, "Zn": {"Vzz_1e21_V_per_m2": 1.3, "asymmetry": 0.19, "isotope": "67Zn", "quadrupole_coupling_size_MHz": 3.84, "highest_NQR_line_MHz": 1.14}, "Ga": {"Vzz_1e21_V_per_m2": 1.47, "asymmetry": 0.22, "Vzz_axis": "at 51° to its shortest bond (to Ga)", "isotope": "69Ga", "quadrupole_coupling_size_MHz": 6.07, "highest_NQR_line_MHz": 3.06}}}, "ground_state": {"method": "r²SCAN", "program": "dft", "energy_above_hull_meV_per_atom": 137, "magnetic_order": "none"}, "notes_on_the_results": {"notes": ["By Löwdin's projections, Ga's p orbital along the axis of Vzz holds 0.80 electrons, and the two across it 0.83 each on average. These counts move charge from anions to cations, so they compare only between sites with like neighbours, and to about 0.03 electron. In our tests an imbalance of under 0.2 electron followed the gradient poorly.", "At La and Zn, a coarser mesh of k-points may change the gradient by up to a quarter, or by 0.04 × 10²¹ V/m² where it is small."]}, "run_times": {"this_property": ["r²SCAN single point with electric field gradients, 2 runs (8 atoms): 7 s (1,120 k-points) and 21 s (2,304 k-points) on 16 vCPUs.", "r²SCAN single point (8 atoms, 576 k-points): 17 s on 4 vCPUs (AMD EPYC).", "Together these used 8.6 vCPU-minutes."]}}